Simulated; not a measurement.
{"formula": "Hf3Ga", "space_group": "Cmcm", "property": "electric field gradients and quadrupole couplings", "method": {"name": "r²SCAN", "program": "dft", "known_error": "In our tests on 74 crystals, 83 quadrupole couplings of various elements lay typically 10% from the measured ones, and within 25% four times in five, though small ones can be far off."}, "notes": ["The gradients are for atoms at rest. Vzz is the tensor's principal value of largest size. A coupling is the size of eQVzz/h, for the isotope's tabulated quadrupole moment Q (Stone, IAEA, INDC(NDS)-0833, 2021). A site's number counts its element's sites in the structure's order.", "Spin–orbit coupling is left out, which can move the gradients at and beside Hf. In our tests it moved some heavy elements' by next to nothing, and Bi's in Bi₂Se₃ by over half."], "caution": "Some of these results are doubtful; see the notes after them.", "structure": {"cell": {"a": 3.302, "b": 10.947, "c": 9.072}, "sites": [["Hf", "4c", 0, 0.0509, 0.25], ["Hf", "8f", 0, 0.3662, 0.0315], ["Ga", "4c", 0, 0.765, 0.25]], "relaxed_in": "r²SCAN", "starting_structure": "a calculated one from the Alexandria database"}, "values": {"sites": {"Hf1": {"Vzz_1e21_V_per_m2": -22.8, "asymmetry": 0.2, "isotope": "177Hf", "quadrupole_coupling_size_MHz": 1858, "highest_NQR_line_MHz": 397}, "Hf2": {"Vzz_1e21_V_per_m2": 9.39, "asymmetry": 0.91, "isotope": "177Hf", "quadrupole_coupling_size_MHz": 765, "highest_NQR_line_MHz": 150}, "Ga": {"Vzz_1e21_V_per_m2": 9.32, "asymmetry": 0.1, "Vzz_axis": "along a", "isotope": "69Ga", "quadrupole_coupling_size_MHz": 38.5, "highest_NQR_line_MHz": 19.3}}}, "ground_state": {"method": "r²SCAN", "program": "dft", "energy_above_hull_meV_per_atom": 55, "magnetic_order": "none"}, "notes_on_the_results": {"notes": ["By Löwdin's projections, Ga's p orbital along the axis of Vzz holds 0.73 electrons, and the two across it 0.96 each on average. These counts move charge from anions to cations, so they compare only between sites with like neighbours, and to about 0.03 electron. In our tests such counts followed large changes of a gradient, but not always those of about 10%.", "At Hf1 and Hf2, a coarser mesh of k-points may change the gradient by up to a quarter, or by 0.04 × 10²¹ V/m² where it is small.", "Where the asymmetry is near 1, Vzz's sign and axis say little."]}, "run_times": {"this_property": ["r²SCAN single point with electric field gradients, 2 runs (8 atoms): 21 s (1,176 k-points) and 30 s (2,520 k-points) on 16 vCPUs (AMD EPYC).", "r²SCAN single point (8 atoms, 576 k-points): 87 s on 4 vCPUs (Intel Xeon).", "Together these used 19 vCPU-minutes."]}}